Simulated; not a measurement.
{"material": "amorphous Si₀.₈Ti₀.₂O₁.₇₁N₀.₁₉ on GaN", "family": "amorphous insulators on GaN and silicon carbide", "design": {"channel": "GaN", "host": "Si", "guest": "Ti", "share": 0.2, "nitrogen": 0.1}, "what": "one cell of amorphous Si₀.₈Ti₀.₂O₁.₇₁N₀.₁₉", "formula": "Ti8N8O68Si32", "method": "Quenched from the melt with the learned potential PET-MAD, which also gave the vibrations, and relaxed with its cell in r²SCAN (our DFT code). The gap with vibrations is from one snapshot, so its difference from the gap at rest is noisy. A gap is at Γ. It passes over one filled level for every 20 anions, and up to as many empty ones that are spread over fewer than ten atoms. The optical permittivity is from r²SCAN in VASP.", "check_against_measurements": {"summary": "Barriers for holes were compared with 18 photoemission values from three groups, mostly of simple oxides on GaN. A change of insulator within one group's values was 0.63 eV off, against 1.03 eV for predicting no change, but among the metal oxides alone it was hardly better than predicting no change. Barriers for electrons failed the same check (1.6 eV off, no better than no change), and oxynitrides, the interface's own dipole and the other properties are unchecked.", "properties": {"barrier for holes": {"bar": "missed, with an error in a change of 0.63 eV, where 0.5 was allowed and predicting no change gives 1.03", "least_change_taken_as_resolved": "0.65 eV"}}, "failed": {"barrier for electrons": "an error in a change of 1.63 eV, against a bar of 0.50 and 1.60 for predicting no change"}}, "known_limit": "Against 12 measured cases on GaN and SiC, ten of this method's conduction edges were within about 0.8 eV, as often high as low. MgO's was about 3 eV too low, and that of an oxide of Al and Ti 1.5 eV too high. So a change in the barrier for electrons between insulators was no better than predicting none.", "caveats": ["By our own rule, a cell is partly crystallised if its cations' strongest Bragg peak is over half a perfect crystal's. Glassy ones have 0.15 to 0.4 of it, and some lie between.", "The hybrid's gaps of these glasses can miss those of real films by about 2 eV either way. Silica's is 9.9 eV against a measured 8.9 (Afanas'ev and Stesmans, 2000), and MgO's barriers on GaN are 2.3 eV for holes and 0.1 for electrons, against a measured 1.2 and 2.8 (Supardan and colleagues, 2019)."], "quench_ps": 13.8, "partly_crystallised": false, "density_g_cm3": 2.579, "optical_permittivity_zz": 2.706, "gap_ev": {"r2scan": 3.815, "hse06": 5.058, "dielectric_dependent_pbe0": 7.032, "dielectric_dependent_pbe0_with_vibrations": 6.959}, "cations": {"Si": {"anions_around": 4.0, "median_bond_angstrom": 1.626}, "Ti": {"anions_around": 5.25, "median_bond_angstrom": 1.903}}, "largest_force_left_ev_angstrom": 0.035, "structure_from_learned_potential": {"lattice_angstrom": [[11.717, 0.0, 0.0], [0.0, 11.717, 0.0], [0.0, 0.0, 11.717]], "sites_fractional": [["O", 0.9576, 0.92, 0.7974], ["Si", 0.2488, 0.7673, 0.358], ["N", 0.5414, 0.1326, 0.8812], ["O", 0.6796, 0.252, 0.5726], ["Si", 0.9351, 0.4811, 0.6488], ["O", 0.1256, 0.8738, 0.0136], ["Ti", 0.7747, 0.1551, 0.1986], ["O", 0.8385, 0.7233, 0.7001], ["Si", 0.0678, 0.8733, 0.7283], ["O", 0.5658, 0.5561, 0.0044], ["O", 0.0826, 0.1587, 0.5413], ["Si", 0.9626, 0.3444, 0.0743], ["O", 0.3293, 0.7076, 0.4517], ["Ti", 0.3004, 0.0128, 0.2983], ["O", 0.2434, 0.0165, 0.1509], ["O", 0.7435, 0.8097, 0.1721], ["Si", 0.4054, 0.7689, 0.5513], ["Si", 0.7729, 0.286, 0.6655], ["N", 0.7367, 0.2653, 0.8063], ["Ti", 0.1205, 0.5214, 0.0813], ["O", 0.1227, 0.7105, 0.3482], ["O", 0.1003, 0.2805, 0.3575], ["O", 0.6083, 0.9071, 0.993], ["O", 0.6965, 0.0313, 0.1454], ["O", 0.4378, 0.5807, 0.236], ["Ti", 0.7457, 0.7609, 0.3276], ["O", 0.3143, 0.816, 0.6456], ["O", 0.8299, 0.4501, 0.3201], ["Si", 0.9111, 0.7274, 0.5783], ["O", 0.9802, 0.8623, 0.2604], ["O", 0.0193, 0.8173, 0.6087], ["Si", 0.6909, 0.4784, 0.3066], ["O", 0.4535, 0.2822, 0.4815], ["O", 0.454, 0.2385, 0.6981], ["O", 0.9238, 0.3234, 0.9428], ["O", 0.0657, 0.4818, 0.2743], ["O", 0.6203, 0.4036, 0.3937], ["Si", 0.5426, 0.9548, 0.4089], ["Ti", 0.2016, 0.6209, 0.7956], ["N", 0.3618, 0.6147, 0.8116], ["O", 0.4508, 0.3878, 0.1323], ["Si", 0.4095, 0.7231, 0.8997], ["Si", 0.8616, 0.6486, 0.8153], ["O", 0.2661, 0.134, 0.3912], ["Si", 0.929, 0.5113, 0.2515], ["Si", 0.1309, 0.157, 0.4129], ["Ti", 0.5807, 0.9738, 0.8558], ["O", 0.9525, 0.5918, 0.5641], ["O", 0.6835, 0.6186, 0.3251], ["O", 0.3384, 0.8362, 0.8676], ["O", 0.4223, 0.4542, 0.633], ["Si", 0.6109, 0.6053, 0.8832], ["O", 0.5816, 0.348, 0.9684], ["O", 0.8128, 0.4177, 0.6391], ["Si", 0.6347, 0.2372, 0.9103], ["Si", 0.1705, 0.4222, 0.5934], ["O", 0.7285, 0.9757, 0.8033], ["O", 0.5713, 0.532, 0.7731], ["O", 0.1909, 0.5311, 0.6747], ["O", 0.8408, 0.765, 0.4663], ["Si", 0.0254, 0.7339, 0.2532], ["Si", 0.4558, 0.5657, 0.7042], ["O", 0.1402, 0.0861, 0.9526], ["Si", 0.4298, 0.1338, 0.7847], ["Si", 0.3542, 0.6607, 0.1536], ["N", 0.2684, 0.544, 0.1268], ["N", 0.0371, 0.3762, 0.6274], ["O", 0.1173, 0.7605, 0.799], ["O", 0.7378, 0.2004, 0.0039], ["O", 0.6643, 0.4473, 0.1713], ["O", 0.7458, 0.6133, 0.8793], ["O", 0.2388, 0.9006, 0.3849], ["O", 0.5462, 0.7299, 0.8698], ["Si", 0.3627, 0.4632, 0.2045], ["Si", 0.1733, 0.1, 0.8198], ["N", 0.4399, 0.992, 0.7495], ["O", 0.3964, 0.7146, 0.0363], ["O", 0.2601, 0.3172, 0.6048], ["O", 0.0213, 0.0361, 0.1297], ["O", 0.8305, 0.9206, 0.9937], ["Si", 0.8377, 0.224, 0.9048], ["O", 0.901, 0.2571, 0.1574], ["Si", 0.8526, 0.9759, 0.8686], ["Si", 0.4007, 0.3209, 0.6008], ["O", 0.4488, 0.9761, 0.3056], ["Si", 0.1371, 0.0035, 0.0618], ["N", 0.1377, 0.5915, 0.9377], ["Si", 0.5685, 0.4353, 0.0735], ["O", 0.1005, 0.3647, 0.0704], ["O", 0.9293, 0.4808, 0.1137], ["O", 0.4784, 0.6696, 0.6143], ["O", 0.9163, 0.649, 0.2754], ["Si", 0.1582, 0.4037, 0.3464], ["O", 0.5813, 0.0789, 0.4494], ["O", 0.4786, 0.8756, 0.5064], ["Si", 0.0232, 0.2303, 0.6437], ["O", 0.9255, 0.7179, 0.9165], ["O", 0.8877, 0.2065, 0.6499], ["O", 0.8999, 0.1052, 0.8828], ["O", 0.0855, 0.1866, 0.7589], ["Ti", 0.0673, 0.738, 0.9673], ["O", 0.6436, 0.8662, 0.3689], ["O", 0.303, 0.7617, 0.2301], ["Si", 0.7191, 0.9125, 0.081], ["O", 0.6819, 0.2176, 0.295], ["O", 0.9385, 0.5392, 0.7769], ["Si", 0.9812, 0.0028, 0.2573], ["O", 0.2994, 0.1563, 0.8256], ["O", 0.0732, 0.0517, 0.3464], ["O", 0.0668, 0.6853, 0.1281], ["Ti", 0.6017, 0.2428, 0.4389], ["O", 0.8617, 0.0578, 0.2883], ["O", 0.1757, 0.47, 0.4645], ["Si", 0.3201, 0.9093, 0.7483], ["O", 0.2847, 0.3906, 0.2908], ["N", 0.1823, 0.9695, 0.7465]]}, "structure_after_r2scan": {"lattice_angstrom": [[11.921, 0.018, -0.006], [0.018, 11.61, 0.043], [-0.006, 0.043, 11.547]], "sites_fractional": [["O", 0.9581, 0.9265, 0.7961], ["Si", 0.2432, 0.7662, 0.3592], ["N", 0.5445, 0.1255, 0.8765], ["O", 0.6858, 0.2477, 0.5693], ["Si", 0.936, 0.4846, 0.6501], ["O", 0.126, 0.8782, 0.015], ["Ti", 0.778, 0.1566, 0.1981], ["O", 0.841, 0.7302, 0.7011], ["Si", 0.0653, 0.8794, 0.7245], ["O", 0.5675, 0.5568, 0.0019], ["O", 0.082, 0.1599, 0.5471], ["Si", 0.9616, 0.348, 0.0676], ["O", 0.3235, 0.7021, 0.4514], ["Ti", 0.2983, 0.0126, 0.3035], ["O", 0.2415, 0.0189, 0.1551], ["O", 0.7498, 0.8096, 0.1767], ["Si", 0.3994, 0.7621, 0.5514], ["Si", 0.7762, 0.2877, 0.6624], ["N", 0.733, 0.2677, 0.8031], ["Ti", 0.1247, 0.5244, 0.073], ["O", 0.1202, 0.7085, 0.3471], ["O", 0.0981, 0.2799, 0.3591], ["O", 0.6145, 0.9032, 0.9971], ["O", 0.7007, 0.032, 0.1461], ["O", 0.4302, 0.5801, 0.2445], ["Ti", 0.7418, 0.7596, 0.3316], ["O", 0.308, 0.8041, 0.6491], ["O", 0.8303, 0.4468, 0.3143], ["Si", 0.9119, 0.7335, 0.5777], ["O", 0.9839, 0.8629, 0.2563], ["O", 0.0162, 0.827, 0.6024], ["Si", 0.6933, 0.4748, 0.3039], ["O", 0.4546, 0.2838, 0.474], ["O", 0.4501, 0.2185, 0.6857], ["O", 0.9186, 0.3284, 0.9358], ["O", 0.0623, 0.479, 0.2703], ["O", 0.6246, 0.4012, 0.3949], ["Si", 0.5364, 0.951, 0.4114], ["Ti", 0.218, 0.6367, 0.7909], ["N", 0.3739, 0.6022, 0.8178], ["O", 0.4492, 0.39, 0.1332], ["Si", 0.4124, 0.7151, 0.9038], ["Si", 0.8616, 0.6538, 0.8184], ["O", 0.2624, 0.1332, 0.3982], ["Si", 0.9284, 0.5105, 0.2467], ["Si", 0.1292, 0.1562, 0.4172], ["Ti", 0.5841, 0.964, 0.8572], ["O", 0.9551, 0.5977, 0.5657], ["O", 0.6849, 0.6153, 0.3227], ["O", 0.3193, 0.8122, 0.8671], ["O", 0.4349, 0.4422, 0.6421], ["Si", 0.6146, 0.6132, 0.8828], ["O", 0.5722, 0.3441, 0.9649], ["O", 0.8173, 0.4191, 0.632], ["Si", 0.6319, 0.2356, 0.9068], ["Si", 0.1732, 0.4286, 0.5949], ["O", 0.7293, 0.9715, 0.8032], ["O", 0.5846, 0.5395, 0.7691], ["O", 0.1998, 0.5394, 0.6741], ["O", 0.8398, 0.7683, 0.4646], ["Si", 0.0247, 0.7321, 0.25], ["Si", 0.4635, 0.5589, 0.7069], ["O", 0.1431, 0.0918, 0.9551], ["Si", 0.4297, 0.1227, 0.785], ["Si", 0.3526, 0.6623, 0.1576], ["N", 0.2688, 0.5462, 0.1252], ["N", 0.0416, 0.3828, 0.6322], ["O", 0.1104, 0.7629, 0.7925], ["O", 0.7339, 0.2046, 0.004], ["O", 0.6617, 0.442, 0.1683], ["O", 0.746, 0.6294, 0.8855], ["O", 0.2351, 0.8998, 0.3911], ["O", 0.5444, 0.7376, 0.8685], ["Si", 0.3592, 0.4628, 0.2056], ["Si", 0.1776, 0.1023, 0.821], ["N", 0.4349, 0.9767, 0.7619], ["O", 0.406, 0.716, 0.0428], ["O", 0.2631, 0.3228, 0.6021], ["O", 0.0231, 0.0427, 0.1317], ["O", 0.8337, 0.9202, 0.9952], ["Si", 0.8324, 0.2282, 0.9038], ["O", 0.9024, 0.2588, 0.1526], ["Si", 0.8523, 0.9776, 0.868], ["Si", 0.4014, 0.3151, 0.597], ["O", 0.4444, 0.9745, 0.307], ["Si", 0.1373, 0.008, 0.0651], ["N", 0.1477, 0.5994, 0.9306], ["Si", 0.5652, 0.4335, 0.071], ["O", 0.0972, 0.3683, 0.0605], ["O", 0.9277, 0.4839, 0.1069], ["O", 0.4748, 0.6626, 0.6113], ["O", 0.9168, 0.6483, 0.2736], ["Si", 0.155, 0.4038, 0.3451], ["O", 0.5779, 0.0751, 0.4517], ["O", 0.4692, 0.8726, 0.5095], ["Si", 0.0255, 0.2357, 0.6489], ["O", 0.9284, 0.7209, 0.9194], ["O", 0.8924, 0.2109, 0.656], ["O", 0.8947, 0.1084, 0.8849], ["O", 0.0901, 0.1916, 0.7638], ["Ti", 0.0698, 0.7439, 0.9618], ["O", 0.6348, 0.8604, 0.3719], ["O", 0.2977, 0.7651, 0.2298], ["Si", 0.7251, 0.9121, 0.0837], ["O", 0.6837, 0.2159, 0.2948], ["O", 0.93, 0.5391, 0.7809], ["Si", 0.9823, 0.0041, 0.2592], ["O", 0.3037, 0.1531, 0.8283], ["O", 0.0712, 0.0499, 0.3526], ["O", 0.0676, 0.6826, 0.1238], ["Ti", 0.6023, 0.2404, 0.438], ["O", 0.8639, 0.0587, 0.2899], ["O", 0.1727, 0.4743, 0.4623], ["Si", 0.3142, 0.9003, 0.7524], ["O", 0.2792, 0.3879, 0.289], ["N", 0.1828, 0.9705, 0.7462]]}, "run_times": ["r²SCAN and HSE06 on the channel's crystal in our DFT code (4 atoms): 11 s on 16 vCPUs (Intel Xeon).", "melt, quench and vibrations of the glass with PET-MAD, 6 runs (116 atoms): 2,561 to 2,648 s each on 4 vCPUs (AMD EPYC).", "r²SCAN relaxation of the glass in our DFT code, 6 runs (116 atoms): 139 to 370 s each on 16 vCPUs (Intel Xeon).", "levels of the glass in our DFT code, once with HSE06 and twice with dielectric-dependent PBE0, 6 runs (116 atoms): 276 to 743 s each on 16 vCPUs (Intel Xeon).", "melt and quench of the insulator on the channel with PET-MAD, 10 runs (293 atoms): 1,291 to 1,917 s each on 16 vCPUs (AMD EPYC).", "r²SCAN relaxation of the stack in our DFT code, 10 runs (383 atoms): 538 to 1,425 s each on 16 vCPUs (Intel Xeon)."]}